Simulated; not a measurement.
{"formula": "Er3Co11B4", "space_group": "P6/mmm", "property": "electric field gradients and quadrupole couplings", "method": {"name": "r²SCAN", "program": "our DFT code", "known_error": "In our tests on 74 crystals, none a known magnet or with a U, 83 quadrupole couplings lay typically 10% from the measured ones, but small ones can be far off, and in four salts with nearly degenerate d orbitals Fe's Mössbauer splittings were mostly 1.6 to 3 times too large."}, "notes": ["The gradients are for atoms at rest. Vzz is the tensor's principal value of largest size. A coupling is the size of eQVzz/h, for the isotope's tabulated quadrupole moment Q (Stone, IAEA, INDC(NDS)-0833, 2021). A site's number counts its element's sites in the structure's order.", "The gradients are those of the magnetic state, whose order, uneven filling of the orbitals or slight distortion can give a site a gradient or an asymmetry that the structure's symmetry forbids. Where it makes a site's atoms differ, the largest is given. An NQR line leaves out the hyperfine field of that order, which would split it.", "In our tests on five metals of lanthanides with 4f in the core, each relaxed in both codes, our DFT code's and VASP's gradients at atoms other than the lanthanide and Pt differed by up to a quarter, and small ones and their asymmetries by more.", "Any hyperfine field from the 4f moments of Er is left out.", "The remaining notes are on the crystal's structure and ground state.", "Er is calculated as trivalent, with its 4f electrons held in the core, so their moment and levels are left out. Its PAW file is pslibrary's, regenerated with an added f projector that was set by agreement with VASP.", "r²SCAN puts the magnetic metals Cr, Fe and Co too low in energy beside many of their compounds, so one that has been made can seem unstable, most of all where that element is among its competing phases.", "r²SCAN can give a metal moments that are too large, or that the real one lacks, and can choose the wrong order."], "caution": "Some of these results are doubtful; see the notes after them.", "values": {"sites": {"Er1": {"Vzz_1e21_V_per_m2": null}, "Er2": {"Vzz_1e21_V_per_m2": null}, "Co1": {"Vzz_1e21_V_per_m2": -4.86, "asymmetry": 0.0, "isotope": "59Co", "quadrupole_coupling_size_MHz": 49.3, "highest_NQR_line_MHz": 10.6}, "Co2": {"Vzz_1e21_V_per_m2": 2.88, "asymmetry": 0.62, "isotope": "59Co", "quadrupole_coupling_size_MHz": 29.3, "highest_NQR_line_MHz": 6.02}, "Co3": {"Vzz_1e21_V_per_m2": 0.97, "asymmetry": 0.41, "isotope": "59Co", "quadrupole_coupling_size_MHz": 9.8, "highest_NQR_line_MHz": 2.07}, "B": {"Vzz_1e21_V_per_m2": -0.3, "asymmetry": 0.0, "Vzz_axis": "along c", "isotope": "11B", "quadrupole_coupling_size_MHz": 0.291, "highest_NQR_line_MHz": 0.145}}}, "structure": {"cell": {"a": 4.995, "c": 9.657}, "sites": [["Er", "1a", 0, 0, 0], ["Er", "2e", 0, 0, 0.3444], ["Co", "2c", "1/3", "2/3", 0], ["Co", "3g", 0.5, 0, 0.5], ["Co", "6i", 0.5, 0, 0.1995], ["B", "4h", "1/3", "2/3", 0.3519]], "relaxed_in": "r²SCAN", "starting_structure": "a calculated one from the Materials Project"}, "ground_state": {"method": "r²SCAN", "program": "our DFT code", "energy_above_hull_meV_per_atom": 31, "magnetic_order_without_4f_moments": "ferromagnetic", "kind_of_order_is_decided_in_this_method": false}, "notes_on_the_results": {"notes": ["In 10²¹ V/m², Vzz comes out as +11.4 (asymmetry 0.00) at Er1 and +19.2 (asymmetry 0.00) at Er2. That isn't given as a value, since the 4f electrons are frozen as a round shell, which leaves out their own gradient.", "By Löwdin's projections, B's p orbital along the axis of Vzz holds 0.96 electrons, and the two across it 0.92 each on average. These counts move charge from anions to cations, so they compare only between sites with like neighbours, and to about 0.03 electron. In our tests an imbalance of under 0.2 electron followed the gradient poorly.", "At Co1, Co2 and Co3, a coarser mesh of k-points may change the gradient by up to a quarter, or by 0.04 × 10²¹ V/m² where it is small.", "The remaining notes are on the crystal's structure and ground state.", "The magnetic order is undecided, since the lowest states are too close to rank with confidence."]}, "run_times": {"this_property": ["Our DFT code, r²SCAN single point with electric field gradients, 2 runs (18 atoms, spin-polarised): 39 s (500 k-points) and 92 s (1,183 k-points) on 16 vCPUs (AMD EPYC).", "Our DFT code, r²SCAN single point (18 atoms, 600 k-points, spin-polarised): 49 s on 16 vCPUs (AMD EPYC).", "Together these used 48 vCPU-minutes."]}}